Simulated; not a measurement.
{"formula": "Fr2ThF6", "space_group": "Immm", "property": "refractive index and optical absorption", "method": {"name": "r²SCAN with spin–orbit coupling, by independent particles, with the shift that would give HSE06's gap without the coupling, and without excitons, local fields or phonons", "program": "dft", "known_error": "In our tests it missed 15 measured gaps of compounds of Tl, Pb or Bi by 0.4 eV on average, mostly too low, and eight refractive indices were 4% too high."}, "notes": ["Each transition is smeared by 0.1 eV, which limits how well an onset is placed.", "The onsets rest on HSE06's gap, which is too narrow in such halides, and leave out excitons, which lower a real edge and so take back part of that error. In our tests on five, that gap lay from 1.5 eV under the measured edge of absorption to 0.3 above it.", "The remaining notes are on the crystal's structure and ground state.", "Nearly all the compounds of Fr from which the hull is built are copies of like elements' compounds, so a missing competing phase is likelier than usual.", "The gap of a halide in r²SCAN is typically 25 to 35% too narrow, by our tests.", "With spin–orbit coupling a gap in r²SCAN is usually too narrow, so it needn't be nearer the real one than the gap without."], "structure": {"cell": {"a": 4.225, "b": 7.08, "c": 13.698}, "sites": [["Fr", "4i", 0, 0, 0.3336], ["Th", "2a", 0, 0, 0], ["F", "4h", 0, 0.3241, 0.5], ["F", "8l", 0, 0.198, 0.1302]], "relaxed_in": "r²SCAN", "starting_structure": "a guess, made by putting other elements into another crystal's structure, with its cell estimated from like compounds, by learned potentials and a fit to DFT's volumes"}, "values": {"refractive_index_at_long_wavelengths": 1.54, "electronic_permittivity": 2.36, "refractive_index_at_589_nm": 1.55, "refractive_index_at_589_nm_by_polarisation": {"along a": 1.54, "along b": 1.54, "along c": 1.55}, "birefringence_at_long_wavelengths": 0.008, "birefringence_at_589_nm": 0.009, "abbe_number": 78, "onset_of_direct_absorption_at_1_per_μm_eV": 8.21, "onset_above_band_gap_eV": 0.48, "onset_of_direct_absorption_at_10_per_μm_eV": 8.79, "direct_absorption_at_589_nm_per_μm": 0, "efficiency_of_an_ideal_solar_cell_0.5_μm_thick_by_direct_absorption_percent": 0.0}, "ground_state": {"method": "r²SCAN", "program": "dft", "energy_above_hull_meV_per_atom": 15, "magnetic_order": "none"}, "notes_on_the_results": {"notes": ["Every transition is moved up by 1.26 eV, which without the coupling would make the least direct gap 8.16 eV, as in HSE06. The coupling narrows r²SCAN's least direct gap by 0.10 eV, to 6.79 eV, which the shift makes 8.05 eV. It narrows r²SCAN's band gap by 0.20 eV, and the same change turns the 7.93 eV in HSE06 into 7.73 eV.", "Some polarisation reaches 1 per μm at 8.17 eV, and at 8.26 eV all of them do, a spread of 0.09 eV. By axis, it is first reached at 8.26 eV along a, 8.17 eV along b and 8.21 eV along c.", "Up to 15 eV, the mean ε₂, smoothed by 0.1 eV, has a peak of 3.6 at 11.8 eV.", "Without the coupling, by the same functional and shift, absorption would reach 1 per μm at 8.43 eV, which is 0.50 eV above its band gap of 7.93 eV; the index at 589 nm would be 1.54; the Abbe number would be 81.3; a film's efficiency would be 0.0%.", "HSE06's own gap with the coupling is 7.62 eV, where this spectrum takes 7.73.", "The remaining notes are on the crystal's structure and ground state.", "The crystal lies 15 meV per atom above another structure of this formula, one built by analogy with a form of Rb₂ThF₆, in space group P-62m."]}, "run_times": {"this_property": ["r²SCAN single point (9 atoms, 48 k-points): 13 s on 4 vCPUs (Intel Xeon).", "HSE06 single point with band energies (9 atoms, 36 k-points, bands at 3 k-points): 7 s on 16 vCPUs (AMD EPYC).", "r²SCAN+SOC single point with band energies (9 atoms, 48 k-points, with a search for the band edges over many further k-points): 1.8 min on 16 vCPUs (Intel Xeon).", "r²SCAN+SOC single point with independent-particle optics (9 atoms, 72 k-points, 4,608-point k-mesh for the optics, 114 empty bands): 29 min on 32 vCPUs (Intel Xeon).", "r²SCAN single point with independent-particle optics (9 atoms, 72 k-points, 4,608-point k-mesh for the optics, 57 empty bands): 3.7 min on 16 vCPUs (Intel Xeon).", "r²SCAN single point with independent-particle optics (9 atoms, 80 k-points, 57 empty bands, k·p interpolation between the k-points): 4.6 min on 4 vCPUs (Intel Xeon).", "Together these used 17 vCPU-hours."]}}